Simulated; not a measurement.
{"formula": "SrAu9Bi2", "space_group": "R-3m", "property": "Mössbauer parameters", "of": {"nucleus": "197Au"}, "method": {"name": "r²SCAN", "program": "dft", "known_error": "Those of linear gold(I) were 11 to 38% too small, and those of square-planar gold(III) up to 1.9 mm/s off, most of all where the measured one is near zero."}, "notes": ["Spin–orbit coupling is left out, which can move the gradients at and beside Au and Bi. In our tests it moved some heavy elements' by next to nothing, and Bi's in Bi₂Se₃ by over half."], "structure": {"cell": {"a": 5.667, "c": 27.77}, "sites": [["Sr", "3a", 0, 0, 0], ["Au", "3b", 0, 0, 0.5], ["Au", "6c", 0, 0, 0.3334], ["Au", "18h", 0.1655, 0.8345, 0.2504], ["Bi", "6c", 0, 0, 0.1492]], "relaxed_in": "r²SCAN", "starting_structure": "a calculated one from the Alexandria database"}, "values": {"sites": {"Au1": {"isomer_shift_mm_per_s": null, "quadrupole_splitting_mm_per_s": -2.24, "Vzz_1e21_V_per_m2": -21.1, "asymmetry": 0, "Vzz_axis": "along c"}, "Au2": {"isomer_shift_mm_per_s": null, "quadrupole_splitting_mm_per_s": -3.16, "Vzz_1e21_V_per_m2": -29.8, "asymmetry": 0, "Vzz_axis": "along c"}, "Au3": {"isomer_shift_mm_per_s": null, "quadrupole_splitting_mm_per_s": -2.33, "Vzz_1e21_V_per_m2": -20.7, "asymmetry": 0.6, "Vzz_axis": "at 33° to its shortest bond (to Au)"}}}, "ground_state": {"method": "r²SCAN", "program": "dft", "energy_above_hull_meV_per_atom": 16, "magnetic_order": "none"}, "notes_on_the_results": {"notes": ["The parameters are for atoms at rest. Velocities are for the γ ray of 77.3 keV. The splitting has the sign of eQVzz, for the ground level's tabulated quadrupole moment Q of +547 mb (Stone, IAEA, INDC(NDS)-0833, 2021). A site's number counts its element's sites in the structure's order.", "At Au1 the isomer shift comes out as +0.59 mm/s.", "At Au2 the isomer shift comes out as +1.76 mm/s.", "At Au3 the isomer shift comes out as +0.61 mm/s.", "By Löwdin's projections in the DFT code, Au1's d orbitals hold 9.76 electrons, and dxy + dx²−y² − (dxz + dyz)/2 − dz² is −0.01, with z along the axis of Vzz; Au2's d orbitals hold 9.75 electrons, and dxy + dx²−y² − (dxz + dyz)/2 − dz² is +0.04, with z along the axis of Vzz; Au3's d orbitals hold 9.74 electrons, and dxy + dx²−y² − (dxz + dyz)/2 − dz² is +0.03, with z along the axis of Vzz. These counts move charge from anions to cations, so they compare only between sites with like neighbours, and to about 0.03 electron. A positive imbalance makes Vzz more positive, but uneven p orbitals, which aren't counted, often outweigh it.", "The isomer shift is against a source in Pt, from the density at the nucleus by a straight line that is fitted to the measured shifts of 12 sites. It misses those by nearly a fifth of their range, so the shift isn't given as a value."]}, "run_times": {"this_property": ["r²SCAN single point with electric field gradients (12 atoms, 864 k-points): 75 s on 4 vCPUs (Intel Xeon).", "r²SCAN single point with electric field gradients on a coarser k-mesh as a check (12 atoms, 392 k-points): 18 s on 4 vCPUs (Intel Xeon).", "r²SCAN single point (12 atoms, 392 k-points): 49 s on 4 vCPUs (Intel Xeon).", "Together these used 9.5 vCPU-minutes."]}}